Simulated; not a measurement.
{"formula": "BaZnO2", "space_group": "P3_121", "property": "point defect", "of": {"defect": "interstitial Zn"}, "method": {"name": "r²SCAN supercell at one k-point, searched from several starting structures in PBEsol, relaxed in VASP, given its energies by single points in our DFT code, corrected for its size, and set against HSE06's band edges", "program": "VASP 6.6.1 for the supercells' structures, with our DFT code for their energies, our DFT code for the band edges and the permittivity, and pydefect 0.10.1 for the correction", "known_error": "This sort of defect wasn't checked systematically, but donors' levels deeper than 0.1 eV were 0.4 eV from measured ones on average, and anion vacancies' 0.6 eV; formation energies were 0.5 eV off for Schottky and Frenkel pairs, nearly all in halides, and a like calculation of neutral oxygen vacancies was 0.8 eV off. All those tests but the oxygen vacancies' had VASP's energies for the supercells, and not our DFT code's. The cells weren't relaxed again in our DFT code, which would usually change the energies only slightly."}, "notes": ["Charges from +2 to 0 were calculated, in a supercell of 72 atoms whose images lie 10.2 Å apart. There, at one mean-value k-point, away from Γ, VASP relaxed six defect structures with PBEsol, and then, with r²SCAN, the best at each charge that the defect held. A relaxation stops, often at its first step in the second functional, once it is predicted to gain under 4 meV more in the first or 8 meV in the second, and that gain is counted. One that runs out of steps may have up to 50 meV left. The size correction (after Kumagai and Oba) uses a static permittivity of 13.2 to 14.4 by axis.", "Only its likeliest places were calculated, so a lower one may have been missed. Only the nearest neighbours are listed, so longer bonds may be left out. HSE06 often makes so wide a gap too narrow, by a few tenths of an eV or, in the widest, by over 2 eV, so levels may lie further from one edge or both than is given, and one just inside the true gap may be missed. The edges' error also passes into the formation energies of charged states, and of those with a shallow or localised carrier.", "The remaining notes are on the crystal's structure and ground state.", "The gap in r²SCAN is typically 20 to 30% too narrow, by our tests."], "caution": "Some of these results are doubtful; see the notes after them.", "values": {"host_band_gap_eV": 3.94, "stable_charges": [2, 0], "further_charges_may_be_stable": true, "transition_levels": [{"charges": "+2/0", "above_valence_band_eV": 2.93, "below_conduction_band_eV": 1.01}], "formation_energy_with_fermi_level_at_valence_band_top_eV": {"+2": -3.15, "0": 2.71}, "formation_energy_with_fermi_level_in_mid_gap_eV": 0.79, "growth_for_these_energies": {"favours_the_defect": "most", "chemical_potentials_from_elements_at_0_K_eV": {"Zn": -0.04}, "in_equilibrium_with": ["solid ZnO from the Materials Project", "solid BaZn₁₃ from the Materials Project"]}, "opposite_growth": {"chemical_potentials_from_elements_at_0_K_eV": {"Zn": -2.26}, "in_equilibrium_with": ["O₂ gas at 1000 K and 1 bar", "solid Ba₂ZnO₃ from the Materials Project"], "adds_to_formation_energy_eV": 2.22}}, "structure": {"cell": {"a": 5.88, "c": 6.729}, "sites": [["Ba", "3a", 0.3458, 0, "1/3"], ["Zn", "3b", 0.4162, 0, "5/6"], ["O", "6c", 0.1269, 0.7035, 0.9592]], "relaxed_in": "r²SCAN", "starting_structure": "a measured one from the Crystallography Open Database"}, "ground_state": {"method": "r²SCAN", "program": "our DFT code", "energy_above_hull_meV_per_atom": 0, "magnetic_order": "none"}, "notes_on_the_results": {"notes": ["Aligned by the mean electrostatic potential, HSE06's valence-band top lies 0.83 eV below r²SCAN's, and its conduction-band bottom 0.29 eV above r²SCAN's, whose gap is 2.82 eV with the supercell's settings. Unless it is said below, a deep level stays put while those edges move, so its depth changes by that edge's shift.", "The formation energies and levels are from single points in our DFT code with r²SCAN, at the same k-point, on the structures that VASP relaxed: the perfect cell's and the defect's at charges of +2, +1 and 0, and also as the trapped electron distorts it. The elements' energies are our DFT code's too, as the chemical potentials are. The structures, the spins, the orbitals that decide which states count and the relaxation that follows a capture are VASP's. So are r²SCAN's own gap and band edges above.", "The level (+2/0) takes more than one electron at once (negative U), and there the charge +1 lies 0.28 eV higher with its electron self-trapped (and its self-interaction taken out).", "At a charge of +2, it has 4 O at 2.02 to 2.06 Å. At a charge of 0, it has 2 O at 2.15 to 2.18 Å and 2 Zn at 2.41 to 2.58 Å.", "From its element at 0 K, whatever else that would form, it costs 0.04 eV less.", "The following capture's numbers are only for information, and aren't settled, since one of its two states is never stable. At a charge of +1 the defect can capture a hole from the valence-band top, which frees 3.21 eV. The atoms then move, by 3.8 amu^½ Å in mass-weighted distance, and give 1.57 eV to phonons, so the emission peaks at 1.64 eV. Of that relaxation, 0.30 eV is the correction for the cell's size, mostly for the ions' polarisation beyond it. The motion and its forces are only those within the cell. By the forces that set off that motion, the phonons' mean energy is 36 meV, and so the Huang–Rhys factor is 43. That makes the band 0.56 eV wide at half its height in the cold, and 0.72 eV at 300 K. The two states' parabolas cross 0.43 eV up, which is the classical barrier to capture without light. Any error in HSE06's gap passes into these energies. This capture is at the level (+2/+1), 3.21 eV above the valence-band top and 0.73 eV below the conduction-band bottom. That isn't among the levels above, since the state at a charge of +1 misses being stable by 0.28 eV where it comes nearest. In that state the electron traps itself. 34% of its orbital is on one Zn, with 39% in all on four O nearby. The Zn's 4 bonds to O, of 2.02 to 2.06 Å, lengthen by between 0.17 and 0.42 Å.", "No run was made at a negative charge, since the search stops where PBEsol shows no level of the defect's own for more electrons, so such a state isn't ruled out.", "With the Fermi level at the valence-band top, the formation energy is 0.06 eV at a charge of +1. By these runs that charge is never stable.", "O₂ is taken as no richer than at 1000 K and 1 bar, and all else is at 0 K. With the Fermi level less than 1.58 eV above the valence-band top its energy is below zero, so it would form until it had pushed the Fermi level back."]}, "run_times": {"this_property": ["Our DFT code, r²SCAN single point, 6 runs: from 11 s (12 atoms, 4×4×4 k-mesh) to 48 s (73 atoms, 1 k-point, spin-polarised, charged cell) on 4 vCPUs (Intel Xeon), summing to 2.7 min.", "Our DFT code, HSE06 single point with band energies (12 atoms, 4×4×4 k-mesh, bands at 1 k-point): 26 s on 16 vCPUs (AMD EPYC).", "Our DFT code, r²SCAN single point with band energies, 2 runs (12 atoms, 5×5×5 k-mesh): 8 s (bands at 4 k-points) and 26 s (bands at 16 k-points) on 4 vCPUs.", "Our DFT code, r²SCAN DFPT Γ-point phonons, permittivity and Born charges with their ground state (12 atoms, 100 k-points, 100-point k-mesh for the density and further k-points of its own for the field's response): 86 s on 4 vCPUs (AMD EPYC 9R45).", "pydefect, finite-size charge corrections, 11 runs: 2 to 4 s each on 4 vCPUs, summing to 31 s.", "Its runs, timed or not, include those on the perfect crystal, and any on an element, but not those behind its hull of competing phases."]}}